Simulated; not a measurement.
{"series": "Responses to fields and strains: Hf0.5Zr0.5O2 with n Ga on cation sites and n F on anion sites, in a cell of 32 formula units, stress-free", "what_changes": "the number n", "about": "These values are gathered from the members' own records, and the series may have further members that aren't given here. A pair of members is compared in the methods that have both. The methods disagree on it if two put it in opposite orders, each by more than any stated margin, and it's otherwise too close to tell if one is within that margin. Signs are counted likewise. A percentage is null where the mean size is within the margin. Agreement between methods doesn't show that they're right.", "quantities": [{"quantity": "the polar phase's mean static permittivity", "methods_and_checks": ["DFT, for one domain at 0 K, from structures that the learned potential PET-MAD proposed. Each functional has its own relaxations. Against measurements, the static permittivity of stress-free cells in r²SCAN+rVV10 had errors of −31 to +145% (8 values) in HfO2 and its alloys and −11 to +27% (6 values) in ZrO2 and its alloys."], "members": [{"member": "n = 0 (Hf16Zr16O64)", "r²SCAN+rVV10": 22.9, "r²SCAN": 23.6, "PBEsol": 24.2, "LDA": 22.7, "HSE06": 22.7}, {"member": "n = 1 (Zr16Hf15GaO63F)", "r²SCAN+rVV10": 22.9, "r²SCAN": 23.6, "PBEsol": 24.3, "LDA": 22.9, "HSE06": 22.7}, {"member": "n = 2 (Hf15Zr15Ga2O62F2)", "r²SCAN+rVV10": 22.9, "r²SCAN": 23.6, "PBEsol": 24.3, "LDA": 23.0, "HSE06": 22.8}], "agreement": {"margin": 0.2, "all methods": {"on_each_member's_sign": {"agree": 3, "disagree": 0}, "on_each_pair's_order": {"agree": 0, "disagree": 0, "too_close_to_tell": 3}}, "r²SCAN against r²SCAN+rVV10": {"on_each_member's_sign": {"agree": 3, "disagree": 0}, "on_each_pair's_order": {"agree": 0, "disagree": 0, "too_close_to_tell": 3}, "mean_difference": 0.7, "mean_absolute_difference_as_percent_of_the_mean_size": 3.1, "mean_absolute_difference_in_changes_between_members_as_percent_of_their_mean_size": null}, "PBEsol against r²SCAN+rVV10": {"on_each_member's_sign": {"agree": 3, "disagree": 0}, "on_each_pair's_order": {"agree": 0, "disagree": 0, "too_close_to_tell": 3}, "mean_difference": 1.37, "mean_absolute_difference_as_percent_of_the_mean_size": 6.0, "mean_absolute_difference_in_changes_between_members_as_percent_of_their_mean_size": null}, "LDA against r²SCAN+rVV10": {"on_each_member's_sign": {"agree": 3, "disagree": 0}, "on_each_pair's_order": {"agree": 0, "disagree": 0, "too_close_to_tell": 3}, "mean_difference": -0.0333, "mean_absolute_difference_as_percent_of_the_mean_size": 0.4, "mean_absolute_difference_in_changes_between_members_as_percent_of_their_mean_size": null}, "HSE06 against r²SCAN+rVV10": {"on_each_member's_sign": {"agree": 3, "disagree": 0}, "on_each_pair's_order": {"agree": 0, "disagree": 0, "too_close_to_tell": 3}, "mean_difference": -0.167, "mean_absolute_difference_as_percent_of_the_mean_size": 0.7, "mean_absolute_difference_in_changes_between_members_as_percent_of_their_mean_size": null}}}, {"quantity": "the polar phase's e33, in C/m²", "methods_and_checks": ["DFT, for one domain at 0 K, from structures that the learned potential PET-MAD proposed. Each functional has its own relaxations. Signs are for an axis along the polarisation, as counted from the fluorite structure. This quantity wasn't checked against measurements in HfO2 or ZrO2."], "members": [{"member": "n = 0 (Hf16Zr16O64)", "r²SCAN+rVV10": -1.52, "r²SCAN": -1.37, "PBEsol": -1.44, "LDA": -1.61, "HSE06": -1.35}, {"member": "n = 1 (Zr16Hf15GaO63F)", "r²SCAN+rVV10": -1.56, "r²SCAN": -1.42, "PBEsol": -1.49, "LDA": -1.66, "HSE06": -1.39}, {"member": "n = 2 (Hf15Zr15Ga2O62F2)", "r²SCAN+rVV10": -1.58, "r²SCAN": -1.47, "PBEsol": -1.5, "LDA": -1.65, "HSE06": -1.45}], "agreement": {"margin": 0.015, "all methods": {"on_each_member's_sign": {"agree": 3, "disagree": 0}, "on_each_pair's_order": {"agree": 2, "disagree": 0, "too_close_to_tell": 1}}, "r²SCAN against r²SCAN+rVV10": {"on_each_member's_sign": {"agree": 3, "disagree": 0}, "on_each_pair's_order": {"agree": 3, "disagree": 0}, "mean_difference": 0.133, "mean_absolute_difference_as_percent_of_the_mean_size": 8.6, "mean_absolute_difference_in_changes_between_members_as_percent_of_their_mean_size": 66.7}, "PBEsol against r²SCAN+rVV10": {"on_each_member's_sign": {"agree": 3, "disagree": 0}, "on_each_pair's_order": {"agree": 2, "disagree": 0, "too_close_to_tell": 1}, "mean_difference": 0.0767, "mean_absolute_difference_as_percent_of_the_mean_size": 4.9, "mean_absolute_difference_in_changes_between_members_as_percent_of_their_mean_size": 16.7}, "LDA against r²SCAN+rVV10": {"on_each_member's_sign": {"agree": 3, "disagree": 0}, "on_each_pair's_order": {"agree": 2, "disagree": 0, "too_close_to_tell": 1}, "mean_difference": -0.0867, "mean_absolute_difference_as_percent_of_the_mean_size": 5.6, "mean_absolute_difference_in_changes_between_members_as_percent_of_their_mean_size": 50.0}, "HSE06 against r²SCAN+rVV10": {"on_each_member's_sign": {"agree": 3, "disagree": 0}, "on_each_pair's_order": {"agree": 3, "disagree": 0}, "mean_difference": 0.157, "mean_absolute_difference_as_percent_of_the_mean_size": 10.1, "mean_absolute_difference_in_changes_between_members_as_percent_of_their_mean_size": 66.7}}}, {"quantity": "the polar phase's d33 with its plane clamped, in pm/V", "methods_and_checks": ["DFT, for one domain at 0 K, from structures that the learned potential PET-MAD proposed. Each functional has its own relaxations. Signs are for an axis along the polarisation, as counted from the fluorite structure. This quantity wasn't checked against measurements in HfO2 or ZrO2."], "members": [{"member": "n = 0 (Hf16Zr16O64)", "r²SCAN+rVV10": -3.88, "r²SCAN": -3.48, "PBEsol": -3.82, "LDA": -4.16, "HSE06": -3.32}, {"member": "n = 1 (Zr16Hf15GaO63F)", "r²SCAN+rVV10": -4.01, "r²SCAN": -3.62, "PBEsol": -3.97, "LDA": -4.28, "HSE06": -3.46}, {"member": "n = 2 (Hf15Zr15Ga2O62F2)", "r²SCAN+rVV10": -4.03, "r²SCAN": -3.75, "PBEsol": -4.01, "LDA": -4.25, "HSE06": -3.64}], "agreement": {"margin": 0.05, "all methods": {"on_each_member's_sign": {"agree": 3, "disagree": 0}, "on_each_pair's_order": {"agree": 2, "disagree": 0, "too_close_to_tell": 1}}, "r²SCAN against r²SCAN+rVV10": {"on_each_member's_sign": {"agree": 3, "disagree": 0}, "on_each_pair's_order": {"agree": 2, "disagree": 0, "too_close_to_tell": 1}, "mean_difference": 0.357, "mean_absolute_difference_as_percent_of_the_mean_size": 9.0, "mean_absolute_difference_in_changes_between_members_as_percent_of_their_mean_size": 80.0}, "PBEsol against r²SCAN+rVV10": {"on_each_member's_sign": {"agree": 3, "disagree": 0}, "on_each_pair's_order": {"agree": 2, "disagree": 0, "too_close_to_tell": 1}, "mean_difference": 0.04, "mean_absolute_difference_as_percent_of_the_mean_size": 1.0, "mean_absolute_difference_in_changes_between_members_as_percent_of_their_mean_size": 26.7}, "LDA against r²SCAN+rVV10": {"on_each_member's_sign": {"agree": 3, "disagree": 0}, "on_each_pair's_order": {"agree": 2, "disagree": 0, "too_close_to_tell": 1}, "mean_difference": -0.257, "mean_absolute_difference_as_percent_of_the_mean_size": 6.5, "mean_absolute_difference_in_changes_between_members_as_percent_of_their_mean_size": 40.0}, "HSE06 against r²SCAN+rVV10": {"on_each_member's_sign": {"agree": 3, "disagree": 0}, "on_each_pair's_order": {"agree": 2, "disagree": 0, "too_close_to_tell": 1}, "mean_difference": 0.5, "mean_absolute_difference_as_percent_of_the_mean_size": 12.6, "mean_absolute_difference_in_changes_between_members_as_percent_of_their_mean_size": 113.3}}}, {"quantity": "the tetragonal phase's mean static permittivity", "methods_and_checks": ["DFT, for one domain at 0 K, from structures that the learned potential PET-MAD proposed. Each functional has its own relaxations. Against measurements, the static permittivity of stress-free cells in r²SCAN+rVV10 had errors of −31 to +145% (8 values) in HfO2 and its alloys and −11 to +27% (6 values) in ZrO2 and its alloys."], "members": [{"member": "n = 0 (Hf16Zr16O64)", "r²SCAN+rVV10": 60.2, "r²SCAN": 77.3, "PBEsol": 63.4, "LDA": 46.2, "HSE06": 62.9}, {"member": "n = 1 (Zr16Hf15GaO63F)", "note": "In r²SCAN and HSE06 the tetragonal cell has distorted with the cell's own period, and only 45 to 52% of the Hf and Zr that could have eight bonds keep them. That can halve its permittivity. The other methods are in a less distorted form.", "r²SCAN+rVV10": 57.3, "r²SCAN": 31.6, "PBEsol": 61.5, "LDA": 45.6, "HSE06": 28.2}, {"member": "n = 2 (Hf15Zr15Ga2O62F2)", "note": "In r²SCAN+rVV10, r²SCAN, PBEsol and HSE06 the tetragonal cell has distorted with the cell's own period, and only 60 to 73% of the Hf and Zr that could have eight bonds keep them. That can halve its permittivity. In r²SCAN+rVV10 the tetragonal cell would deform if it were wholly free, so its permittivity is only that of a held cell. The other methods weren't tested for that. The tetragonal phase's atoms moved further after its cell was relaxed, which leaves a stress of 0.4 GPa in PBEsol.", "PBEsol": 37.4, "LDA": 50.3, "HSE06": 35.7}]}, {"quantity": "the monoclinic phase's mean static permittivity", "methods_and_checks": ["DFT, for one domain at 0 K, from structures that the learned potential PET-MAD proposed. Each functional has its own relaxations. Against measurements, the static permittivity of stress-free cells in r²SCAN+rVV10 had errors of −31 to +145% (8 values) in HfO2 and its alloys and −11 to +27% (6 values) in ZrO2 and its alloys."], "members": [{"member": "n = 0 (Hf16Zr16O64)", "r²SCAN+rVV10": 18.5, "r²SCAN": 18.8, "PBEsol": 19.4, "LDA": 18.5, "HSE06": 18.1}, {"member": "n = 1 (Zr16Hf15GaO63F)", "r²SCAN+rVV10": 18.3, "r²SCAN": 18.6, "PBEsol": 19.2, "LDA": 18.3, "HSE06": 17.9}, {"member": "n = 2 (Hf15Zr15Ga2O62F2)", "r²SCAN+rVV10": 18.0, "r²SCAN": 18.4, "PBEsol": 19.0, "LDA": 18.1, "HSE06": 17.8}], "agreement": {"margin": 0.2, "all methods": {"on_each_member's_sign": {"agree": 3, "disagree": 0}, "on_each_pair's_order": {"agree": 1, "disagree": 0, "too_close_to_tell": 2}}, "r²SCAN against r²SCAN+rVV10": {"on_each_member's_sign": {"agree": 3, "disagree": 0}, "on_each_pair's_order": {"agree": 1, "disagree": 0, "too_close_to_tell": 2}, "mean_difference": 0.333, "mean_absolute_difference_as_percent_of_the_mean_size": 1.8, "mean_absolute_difference_in_changes_between_members_as_percent_of_their_mean_size": 20.0}, "PBEsol against r²SCAN+rVV10": {"on_each_member's_sign": {"agree": 3, "disagree": 0}, "on_each_pair's_order": {"agree": 1, "disagree": 0, "too_close_to_tell": 2}, "mean_difference": 0.933, "mean_absolute_difference_as_percent_of_the_mean_size": 5.1, "mean_absolute_difference_in_changes_between_members_as_percent_of_their_mean_size": 20.0}, "LDA against r²SCAN+rVV10": {"on_each_member's_sign": {"agree": 3, "disagree": 0}, "on_each_pair's_order": {"agree": 1, "disagree": 0, "too_close_to_tell": 2}, "mean_difference": 0.0333, "mean_absolute_difference_as_percent_of_the_mean_size": 0.2, "mean_absolute_difference_in_changes_between_members_as_percent_of_their_mean_size": 20.0}, "HSE06 against r²SCAN+rVV10": {"on_each_member's_sign": {"agree": 3, "disagree": 0}, "on_each_pair's_order": {"agree": 1, "disagree": 0, "too_close_to_tell": 2}, "mean_difference": -0.333, "mean_absolute_difference_as_percent_of_the_mean_size": 1.8, "mean_absolute_difference_in_changes_between_members_as_percent_of_their_mean_size": 40.0}}}]}